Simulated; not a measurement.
{"formula": "InBr2", "space_group": "Pnna", "property": "infrared spectrum", "method": {"name": "r²SCAN+rVV10, from the harmonic vibrations at Γ and the Born charges, with the response to a field in r²SCAN", "program": "dft", "known_error": "In our tests of r²SCAN on 200 measured infrared and Raman lines of 41 crystals, half of the frequencies were within 1.6% and nine in ten within 7%, soft ones worst, but no intensity was compared with a measurement."}, "notes": ["By symmetry, the optical modes are 8Ag + 9B1g + 10B2g + 9B3g, seen in Raman spectra alone; 8B1u + 9B2u + 8B3u, seen in infrared spectra alone; and 8Au, seen in neither.", "Only a few kinds of bond are examined in naming a mode's motion, so it may also stretch others.", "The lines are at their harmonic, transverse frequencies. Stability away from Γ wasn't calculated. Intensities are areas, averaged over directions and for a mole of the formula as it's written. A relative one has the largest as 100, and is null where symmetry forbids the line. Brackets give the direction of the field that is absorbed. Only the main shares of the kinetic energy are given.", "The remaining notes are on the crystal's structure and ground state.", "The gap of a halide in r²SCAN+rVV10 is typically 25 to 35% too narrow, by our tests."], "caution": "Some of these results are doubtful; see the notes after them.", "values": {"infrared_active_lines": 25, "strongest_line_cm-1": 221, "its_intensity_km_per_mol": 55.2, "total_intensity_km_per_mol": 295, "highest_polar_longitudinal_frequency_cm-1": 248, "lines": [{"frequency_cm-1": 20, "symmetry": "B2g", "relative_intensity": null, "raman_active": true, "kinetic_energy": "Br 65%, In 35%"}, {"frequency_cm-1": 22, "symmetry": "B3g", "relative_intensity": null, "raman_active": true, "kinetic_energy": "Br 64%, In 36%", "motion": "shifts InBr₄ groups"}, {"frequency_cm-1": 23, "symmetry": "B2g", "relative_intensity": null, "raman_active": true, "kinetic_energy": "In 62%, Br 38%"}, {"frequency_cm-1": 26, "symmetry": "B3g", "relative_intensity": null, "raman_active": true, "kinetic_energy": "Br 63%, In 37%"}, {"frequency_cm-1": 27, "symmetry": "B2u (∥ b)", "relative_intensity": 7, "raman_active": false, "kinetic_energy": "Br 74%, In 26%", "motion": "turns InBr₄ groups"}, {"frequency_cm-1": 30, "symmetry": "B3u (∥ a)", "relative_intensity": 6, "raman_active": false, "kinetic_energy": "Br 83%, In 17%", "motion": "turns InBr₄ groups"}, {"frequency_cm-1": 30, "symmetry": "Ag", "relative_intensity": null, "raman_active": true, "kinetic_energy": "Br 71%, In 29%"}, {"frequency_cm-1": 32, "symmetry": "B2g", "relative_intensity": null, "raman_active": true, "kinetic_energy": "In 66%, Br 34%"}, {"frequency_cm-1": 33, "symmetry": "Au", "relative_intensity": null, "raman_active": false, "kinetic_energy": "Br 69%, In 31%", "motion": "shifts InBr₄ groups"}, {"frequency_cm-1": 34, "symmetry": "B1g", "relative_intensity": null, "raman_active": true, "kinetic_energy": "Br 52%, In 48%"}, {"frequency_cm-1": 39, "symmetry": "Ag", "relative_intensity": null, "raman_active": true, "kinetic_energy": "In 63%, Br 37%"}, {"frequency_cm-1": 39, "symmetry": "B2u (∥ b)", "relative_intensity": 0, "raman_active": false, "kinetic_energy": "In 59%, Br 41%"}, {"frequency_cm-1": 39, "symmetry": "B1u (∥ c)", "relative_intensity": 24, "raman_active": false, "kinetic_energy": "In 78%, Br 22%"}, {"frequency_cm-1": 42, "symmetry": "B3u (∥ a)", "relative_intensity": 0, "raman_active": false, "kinetic_energy": "Br 92%", "motion": "turns InBr₄ groups"}, {"frequency_cm-1": 43, "symmetry": "Ag", "relative_intensity": null, "raman_active": true, "kinetic_energy": "Br 53%, In 47%"}, {"frequency_cm-1": 43, "symmetry": "B1g", "relative_intensity": null, "raman_active": true, "kinetic_energy": "Br 64%, In 36%"}, {"frequency_cm-1": 44, "symmetry": "B1u (∥ c)", "relative_intensity": 1, "raman_active": false, "kinetic_energy": "In 73%, Br 27%"}, {"frequency_cm-1": 45, "symmetry": "B2u (∥ b)", "relative_intensity": 3, "raman_active": false, "kinetic_energy": "Br 70%, In 30%", "motion": "turns InBr₄ groups"}, {"frequency_cm-1": 45, "symmetry": "B2g", "relative_intensity": null, "raman_active": true, "kinetic_energy": "Br 69%, In 31%", "motion": "shifts InBr₄ groups"}, {"frequency_cm-1": 45, "symmetry": "Au", "relative_intensity": null, "raman_active": false, "kinetic_energy": "In 59%, Br 41%"}, {"frequency_cm-1": 47, "symmetry": "B2u (∥ b)", "relative_intensity": 14, "raman_active": false, "kinetic_energy": "Br 58%, In 42%", "motion": "shifts InBr₄ groups"}, {"frequency_cm-1": 48, "symmetry": "Au", "relative_intensity": null, "raman_active": false, "kinetic_energy": "Br 63%, In 37%"}, {"frequency_cm-1": 49, "symmetry": "B1g", "relative_intensity": null, "raman_active": true, "kinetic_energy": "Br 55%, In 45%"}, {"frequency_cm-1": 49, "symmetry": "B3g", "relative_intensity": null, "raman_active": true, "kinetic_energy": "Br 76%, In 24%"}, {"frequency_cm-1": 50, "symmetry": "B1u (∥ c)", "relative_intensity": 0, "raman_active": false, "kinetic_energy": "Br 92%", "motion": "turns InBr₄ groups"}, {"frequency_cm-1": 50, "symmetry": "B2u (∥ b)", "relative_intensity": 26, "raman_active": false, "kinetic_energy": "In 54%, Br 46%"}, {"frequency_cm-1": 52, "symmetry": "B2g", "relative_intensity": null, "raman_active": true, "kinetic_energy": "Br 55%, In 45%"}, {"frequency_cm-1": 54, "symmetry": "B3u (∥ a)", "relative_intensity": 43, "raman_active": false, "kinetic_energy": "In 56%, Br 44%"}, {"frequency_cm-1": 55, "symmetry": "B2g", "relative_intensity": null, "raman_active": true, "kinetic_energy": "Br 70%, In 30%", "motion": "turns InBr₄ groups"}, {"frequency_cm-1": 56, "symmetry": "B3g", "relative_intensity": null, "raman_active": true, "kinetic_energy": "Br 56%, In 44%"}, {"frequency_cm-1": 58, "symmetry": "B1g", "relative_intensity": null, "raman_active": true, "kinetic_energy": "Br 81%, In 19%", "motion": "bends InBr₄ groups"}, {"frequency_cm-1": 59, "symmetry": "B3u (∥ a)", "relative_intensity": 46, "raman_active": false, "kinetic_energy": "Br 58%, In 42%"}, {"frequency_cm-1": 59, "symmetry": "B1u (∥ c)", "relative_intensity": 3, "raman_active": false, "kinetic_energy": "Br 93%", "motion": "bends InBr₄ groups"}, {"frequency_cm-1": 64, "symmetry": "B1g", "relative_intensity": null, "raman_active": true, "kinetic_energy": "In 52%, Br 48%"}, {"frequency_cm-1": 64, "symmetry": "B3g", "relative_intensity": null, "raman_active": true, "kinetic_energy": "Br 70%, In 30%"}, {"frequency_cm-1": 65, "symmetry": "B2u (∥ b)", "relative_intensity": 12, "raman_active": false, "kinetic_energy": "Br 74%, In 26%", "motion": "bends InBr₄ groups"}, {"frequency_cm-1": 65, "symmetry": "Ag", "relative_intensity": null, "raman_active": true, "kinetic_energy": "Br 100%", "motion": "bends InBr₄ groups"}, {"frequency_cm-1": 67, "symmetry": "B2g", "relative_intensity": null, "raman_active": true, "kinetic_energy": "Br 75%, In 25%", "motion": "bends InBr₄ groups"}, {"frequency_cm-1": 67, "symmetry": "Au", "relative_intensity": null, "raman_active": false, "kinetic_energy": "Br 89%", "motion": "bends InBr₄ groups"}, {"frequency_cm-1": 70, "symmetry": "B1u (∥ c)", "relative_intensity": 14, "raman_active": false, "kinetic_energy": "Br 87%", "motion": "bends InBr₄ groups"}, {"frequency_cm-1": 72, "symmetry": "B3u (∥ a)", "relative_intensity": 2, "raman_active": false, "kinetic_energy": "Br 73%, In 27%", "motion": "bends InBr₄ groups"}, {"frequency_cm-1": 73, "symmetry": "Ag", "relative_intensity": null, "raman_active": true, "kinetic_energy": "Br 98%", "motion": "bends InBr₄ groups"}, {"frequency_cm-1": 75, "symmetry": "Au", "relative_intensity": null, "raman_active": false, "kinetic_energy": "Br 82%, In 18%", "motion": "bends InBr₄ groups"}, {"frequency_cm-1": 76, "symmetry": "B1g", "relative_intensity": null, "raman_active": true, "kinetic_energy": "Br 77%, In 23%", "motion": "bends InBr₄ groups"}, {"frequency_cm-1": 81, "symmetry": "B3g", "relative_intensity": null, "raman_active": true, "kinetic_energy": "Br 89%", "motion": "bends InBr₄ groups"}, {"frequency_cm-1": 81, "symmetry": "Ag", "relative_intensity": null, "raman_active": true, "kinetic_energy": "Br 87%", "motion": "bends InBr₄ groups"}, {"frequency_cm-1": 82, "symmetry": "B2g", "relative_intensity": null, "raman_active": true, "kinetic_energy": "Br 83%, In 17%", "motion": "bends InBr₄ groups"}, {"frequency_cm-1": 83, "symmetry": "B1u (∥ c)", "relative_intensity": 20, "raman_active": false, "kinetic_energy": "Br 68%, In 32%", "motion": "bends InBr₄ groups"}, {"frequency_cm-1": 84, "symmetry": "B2u (∥ b)", "relative_intensity": 10, "raman_active": false, "kinetic_energy": "Br 71%, In 29%", "motion": "bends InBr₄ groups"}, {"frequency_cm-1": 86, "symmetry": "B1g", "relative_intensity": null, "raman_active": true, "kinetic_energy": "Br 71%, In 29%", "motion": "bends InBr₄ groups"}, {"frequency_cm-1": 87, "symmetry": "B3u (∥ a)", "relative_intensity": 7, "raman_active": false, "kinetic_energy": "Br 85%, In 15%", "motion": "bends InBr₄ groups"}, {"frequency_cm-1": 88, "symmetry": "Au", "relative_intensity": null, "raman_active": false, "kinetic_energy": "Br 98%", "motion": "bends InBr₄ groups"}, {"frequency_cm-1": 97, "symmetry": "B3g", "relative_intensity": null, "raman_active": true, "kinetic_energy": "Br 74%, In 26%", "motion": "bends InBr₄ groups"}, {"frequency_cm-1": 188, "symmetry": "Au", "relative_intensity": null, "raman_active": false, "kinetic_energy": "Br 100%", "motion": "stretches In–Br symmetrically"}, {"frequency_cm-1": 189, "symmetry": "B1g", "relative_intensity": null, "raman_active": true, "kinetic_energy": "Br 100%", "motion": "stretches In–Br symmetrically"}, {"frequency_cm-1": 192, "symmetry": "Ag", "relative_intensity": null, "raman_active": true, "kinetic_energy": "Br 100%", "motion": "stretches In–Br symmetrically"}, {"frequency_cm-1": 192, "symmetry": "B1u (∥ c)", "relative_intensity": 0, "raman_active": false, "kinetic_energy": "Br 100%", "motion": "stretches In–Br symmetrically"}, {"frequency_cm-1": 213, "symmetry": "B2u (∥ b)", "relative_intensity": 60, "raman_active": false, "kinetic_energy": "Br 56%, In 44%", "motion": "stretches In–Br antisymmetrically"}, {"frequency_cm-1": 216, "symmetry": "B3g", "relative_intensity": null, "raman_active": true, "kinetic_energy": "Br 57%, In 43%", "motion": "stretches In–Br antisymmetrically"}, {"frequency_cm-1": 218, "symmetry": "B2g", "relative_intensity": null, "raman_active": true, "kinetic_energy": "Br 60%, In 40%", "motion": "stretches In–Br antisymmetrically"}, {"frequency_cm-1": 221, "symmetry": "B3u (∥ a)", "relative_intensity": 100, "raman_active": false, "kinetic_energy": "Br 55%, In 45%", "motion": "stretches In–Br antisymmetrically"}, {"frequency_cm-1": 221, "symmetry": "B1u (∥ c)", "relative_intensity": 81, "raman_active": false, "kinetic_energy": "Br 54%, In 46%", "motion": "stretches In–Br antisymmetrically"}, {"frequency_cm-1": 222, "symmetry": "Ag", "relative_intensity": null, "raman_active": true, "kinetic_energy": "Br 55%, In 45%", "motion": "stretches In–Br antisymmetrically"}, {"frequency_cm-1": 226, "symmetry": "Au", "relative_intensity": null, "raman_active": false, "kinetic_energy": "Br 57%, In 43%", "motion": "stretches In–Br antisymmetrically"}, {"frequency_cm-1": 230, "symmetry": "B1g", "relative_intensity": null, "raman_active": true, "kinetic_energy": "Br 53%, In 47%", "motion": "stretches In–Br antisymmetrically"}, {"frequency_cm-1": 233, "symmetry": "B2g", "relative_intensity": null, "raman_active": true, "kinetic_energy": "Br 51%, In 49%", "motion": "stretches In–Br antisymmetrically"}, {"frequency_cm-1": 235, "symmetry": "B2u (∥ b)", "relative_intensity": 26, "raman_active": false, "kinetic_energy": "Br 52%, In 48%", "motion": "stretches In–Br antisymmetrically"}, {"frequency_cm-1": 238, "symmetry": "B3u (∥ a)", "relative_intensity": 27, "raman_active": false, "kinetic_energy": "Br 51%, In 49%", "motion": "stretches In–Br antisymmetrically"}, {"frequency_cm-1": 239, "symmetry": "B3g", "relative_intensity": null, "raman_active": true, "kinetic_energy": "Br 50%, In 50%", "motion": "stretches In–Br antisymmetrically"}]}, "structure": {"cell": {"a": 7.909, "b": 10.144, "c": 10.335}, "sites": [["In", "4c", 0.25, 0, 0.1809], ["In", "4d", 0.6742, 0.25, 0.25], ["Br", "8e", 0.0031, 0.5498, 0.8218], ["Br", "8e", 0.1528, 0.6919, 0.4556]], "relaxed_in": "r²SCAN+rVV10", "starting_structure": "a calculated one from the Materials Project"}, "ground_state": {"method": "r²SCAN+rVV10", "program": "dft", "energy_above_hull_meV_per_atom": 29, "magnetic_order": "none"}, "notes_on_the_results": {"notes": ["The second strongest line, at 221 cm⁻¹, is 81% as strong as the strongest, so a small error could make them change places.", "The Born charges, as means over directions and each element's atoms, are 2.47 for In and −1.23 for Br. A line's dipole needn't follow from the mean Born charges, since their principal values run from 1.75 to 3.32 for In and from −2.05 to −0.55 for Br."]}, "run_times": {"this_property": ["r²SCAN+rVV10 finite-difference Γ-point phonons with their ground state (24 atoms, 24 k-points): 3.2 min on 16 vCPUs (Intel Xeon).", "r²SCAN DFPT permittivity and Born charges with their ground state (24 atoms, 24 k-points, further k-points of its own for the field's response): 41 s on 16 vCPUs (Intel Xeon).", "Together these used 62 vCPU-minutes."]}}